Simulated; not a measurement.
{"formula": "PoO2", "space_group": "Fm-3m", "property": "point defect", "of": {"defect": "Ni on Po's site"}, "method": {"name": "r²SCAN supercell at one k-point, searched from several starting structures in PBEsol, corrected for its size, and set against HSE06's band edges", "program": "VASP 6.6.1, with our DFT code for the band edges and the permittivity, and pydefect 0.10.1 for the correction", "known_error": "Twenty-nine levels of Ti to Cu, nearly all in tetrahedral semiconductors, were 0.2 eV from measured ones on average, but both in gaps of over 3.5 eV were 0.8 too high; formation energies were 0.5 eV off for Schottky and Frenkel pairs, nearly all in halides, and a like calculation of neutral oxygen vacancies was 0.8 eV off."}, "notes": ["Charges from +4 to −4 were calculated, in a supercell of 60 atoms whose images lie 10.2 Å apart. There, at one mean-value k-point, away from Γ, VASP relaxed 46 defect structures with PBEsol, and then, with r²SCAN, the best at each charge that the defect held. A relaxation stops, often at its first step in the second functional, once it is predicted to gain under 4 meV more in the first or 8 meV in the second, and that gain is counted. One that runs out of steps may have up to 50 meV left. The size correction (after Kumagai and Oba) uses a static permittivity of over 200.", "The band edges are HSE06's, by our DFT code, 2.6 eV apart. Aligned by the mean electrostatic potential, HSE06's valence-band top lies 0.51 eV below r²SCAN's, and its conduction-band bottom 0.13 eV above r²SCAN's, whose gap is 1.94 eV with the supercell's settings. These values leave out spin–orbit coupling, which narrows the ground state's gap by 0.62 eV. Unless it is said below, a deep level stays put while those edges move, so its depth changes by that edge's shift.", "Only the nearest neighbours are listed, so longer bonds may be left out.", "The remaining notes are on the crystal's structure and ground state.", "A real form can lie above another if it is made at high pressure or temperature. DFT can also misrank two forms, as r²SCAN puts rutile above anatase, and hcp Co above bcc.", "Nearly all the compounds of Po from which the hull is built are copies of like elements' compounds, so a missing competing phase is likelier than usual.", "Without spin–orbit coupling, the gap in r²SCAN of a compound of Pb, Bi or Po can be far wider than the real one, as it is in PbTe and Bi₂Te₃.", "With spin–orbit coupling a gap in r²SCAN is usually too narrow, so it needn't be nearer the real one than the gap without."], "caution": "Some of these results are doubtful; see the notes after them.", "values": {"stable_charges": null, "transition_levels": null, "formation_energy_with_fermi_level_at_valence_band_top_eV": null, "formation_energy_with_fermi_level_in_mid_gap_eV": null}, "structure": {"cell": {"a": 5.453}, "sites": [["Po", "4a", 0, 0, 0], ["O", "8c", 0.25, 0.25, 0.25]], "relaxed_in": "r²SCAN", "starting_structure": "a measured one from the Crystallography Open Database"}, "ground_state": {"method": "r²SCAN", "program": "our DFT code", "energy_above_hull_meV_per_atom": 73, "magnetic_order": "none"}, "notes_on_the_results": {"notes": ["The defect's levels aren't settled, since at a charge of −4 a run didn't finish or didn't settle, and at a charge of +4 the whole cell rearranged. Started from the same rearrangement, the perfect supercell gains nothing that matters in PBEsol, so the rearrangement is the defect's own, and reaches too far for this cell.", "The study goes on without counting those runs of the defect, so none of the numbers below is settled. That leaves no calculated state at a charge of +4, though one there may be stable. It may lie far lower, so any formation energy below may be far too high, and any charge beyond those that were calculated is a guess. As the Fermi level rises through the gap, the defect's charge goes from +3 to +2, then −2. (+3/+2) lies 0.32 eV above the valence-band top and 2.26 eV below the conduction-band bottom. (+2/−2) lies 0.80 eV above the valence-band top and 1.78 eV below the conduction-band bottom. It takes more than one electron at once (negative U), and there the charge +1 lies 0.18 eV higher, 0 lies 0.04 eV higher and −1 lies 0.13 eV higher.", "At a charge of −2, with two unpaired electrons and 85% of the atoms' spin on one Ni, it has 6 O at 2.07 to 2.18 Å, where Po had 8 O at 2.36 Å (of which 2 O are now 2.93 Å away). At a charge of +2, it has 6 O at 1.86 to 1.90 Å, where Po had 8 O at 2.36 Å (of which 2 O are now 3.11 to 3.15 Å away), and lies 0.4 Å off the site, and 5 O atoms have moved 0.8 to 1.0 Å off their sites, and two O have formed a bond of 1.43 Å. At a charge of +3, with one unpaired electron and 82% of the atoms' spin on two O, it has 6 O at 1.81 to 1.96 Å, where Po had 8 O at 2.36 Å (of which 2 O are now 2.99 to 3.05 Å away), and lies 0.5 Å off the site, and 3 O atoms have moved 0.8 to 1.1 Å off their sites, and two O have formed a bond of 1.32 Å.", "Formation energy, not settled: 1.62 eV with the Fermi level in mid-gap (0.68 eV at the valence-band top and −0.96 eV at the conduction-band bottom), under the conditions of growth that favour the defect most, with chemical potentials, counted from the elements at 0 K, of −1.92 eV for Ni and −0.85 eV for Po, in equilibrium with O₂ gas at 1000 K and 1 bar and solid NiPo₆O₁₃ (structure by analogy). Where the energy is below zero, the defect would form until it had moved the Fermi level.", "At a charge of +2 the defect can capture an electron from the conduction-band bottom, which frees 1.60 eV. Its luminescence isn't settled, since its levels aren't, so these numbers are only for information. The atoms then move, by 4.1 amu^½ Å in mass-weighted distance, and give 0.83 eV to phonons, so the emission peaks at 0.77 eV. Of that relaxation, 0.23 eV is the correction for the cell's size, mostly for the ions' polarisation beyond it. The motion and its forces are only those within the cell. By the forces that set off that motion, the phonons' mean energy is 57 meV, and so the Huang–Rhys factor is 15. That makes the band 0.51 eV wide at half its height in the cold, and 0.57 eV at 300 K. The two states' parabolas cross 0.18 eV up, which is the classical barrier to capture without light. Any error in HSE06's gap passes into these energies. This capture is at the level (+2/+1), 0.98 eV above the valence-band top and 1.60 eV below the conduction-band bottom. That isn't among the levels above, since the state at a charge of +1 misses being stable by 0.18 eV where it comes nearest. In that state, with one unpaired electron and 75% of the atoms' spin on one Ni, it has 6 O at 1.86 to 2.08 Å, where Po had 8 O at 2.36 Å (of which 2 O are now 3.01 to 3.06 Å away), and lies 0.3 Å off the site, and 3 O atoms have moved 0.7 to 1.0 Å off their sites, and two O have formed a bond of 1.43 Å.", "At a charge of +4 and −4 at least one starting structure didn't settle, or rearranged the whole cell, and is left out. Where Ni has a partly filled d or f shell, its levels are less sure, since r²SCAN misplaces such a shell. The spin isn't settled, since with three unpaired electrons the charge of +3 lies only about 0.06 eV higher than with one.", "The remaining notes are on the crystal's structure and ground state.", "Its volume ends 9% smaller than in the measured structure from which it began, which is beyond the usual error.", "The crystal lies 73 meV per atom above another structure of this formula, one built by analogy with a form of TeO₂, in space group Pbca."]}, "run_times": {"this_property": ["Our DFT code, r²SCAN single point (3 atoms, 6×6×6 k-mesh): 2 s on 4 vCPUs (AMD EPYC).", "Our DFT code, HSE06 single point with band energies (3 atoms, 6×6×6 k-mesh, bands at 2 k-points): 9 s on 16 vCPUs (AMD EPYC).", "Our DFT code, r²SCAN single point with band energies (3 atoms, 432 k-points, bands at 4 k-points): 2 s on 4 vCPUs (AMD EPYC).", "Our DFT code, r²SCAN DFPT Γ-point phonons, permittivity and Born charges with their ground state (3 atoms, 6×6×6 k-mesh, 6×6×6 k-mesh for the field's response in a reduced basis, 10×10×10 k-mesh for the sum of the electric susceptibility): 22 s on 4 vCPUs (Intel Xeon 6975P-C).", "Our DFT code, r²SCAN DFPT Γ-point phonons with their ground state (3 atoms, 1,024 k-points): 1.9 min on 4 vCPUs (AMD EPYC 7R43).", "pydefect, finite-size charge corrections, 54 runs: 1 to 3 s each on 4 vCPUs, summing to 2.0 min.", "Its runs, timed or not, include those on the perfect crystal, and any on an element, but not those behind its hull of competing phases."]}}